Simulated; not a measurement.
{"reaction": "AsBr → As + Br", "what": "Loss of Br from arsenic monobromide as a radical, in the gas", "about": "Each species is calculated as one uncharged molecule in vacuum, in its lowest form found, whatever its form in a real solid, liquid or vapour. Molecules are chosen to fill series, and some have never been made.", "series": ["Loss of Br from MBr as a radical, in the gas", "Loss of X from AsX as a radical, in the gas", "Loss of Br from AsBrₙ as a radical, in the gas"], "method": {"program": "The DFT code, in Gaussian basis sets, with all electrons and scalar relativity (X2C).", "structures": "Shapes, conformers and spins were searched with the learned potential OrbMol-v2. The lowest few of each spin were then relaxed in PBE0-D3(BJ), which also gave the harmonic vibrations. That used x2c-TZVPPall on C and H, and the energies' basis on other atoms.", "energies": "Single points on those structures, each with a search for lower electronic states, in x2c-TZVPPall (quadruple zeta from K on) with added diffuse functions, and with no counterpoise correction. Open shells are unrestricted, and so is a singlet where that lowers it. Each species has the spin that is lowest in ωB97M-V, which is the main method. ωB97M(2) is a double hybrid.", "CCSD(T)": "On restricted Hartree–Fock orbitals, in x2c-TZVPPall, plus MP2's change on going to x2c-QZVPPall with added diffuse functions. Hf to Hg instead have cc-pwCVTZ-PP and cc-pwCVQZ-PP, with core potentials. The valence is correlated, with any shells just under it, and the rest is frozen. It isn't extrapolated to a complete basis.", "thermal_terms": "An ideal gas at 1 bar, of rigid rotors with PBE0-D3(BJ)'s unscaled harmonic vibrations. The entropy of modes under about 100 cm⁻¹ is damped by Grimme's formula. Only one conformer counts, so entropies and free energies of floppy molecules are rough. All the methods share these terms, and the spin–orbit shift.", "charges_and_bond_orders": "Intrinsic charges and spin populations come from the DFT code's own form of intrinsic atomic orbitals, and bond orders are Wiberg–Mayer indices in similar orbitals.", "spin_orbit_coupling": "Only degenerate radicals' first-order lowering is counted, from their PBE0 orbitals, or for a free atom from the DFT code's built-in PBE atom."}, "check_against_measurements": "On 36 measured main-group bond enthalpies (nearly all to H, halogens or alkyls, and none of them to Ga or In), ωB97M-V is off by a mean of 10 kJ/mol (3.1%), and passes the marks that were set beforehand. Its changes between like molecules are 18% off, and 40 of the 40 clear ones have the right sign. The other methods' mean errors are PBE0-D3(BJ) 4.7% on 39, r²SCAN-D4 5.4% on 39, ωB97M(2) 3.3%, CCSD(T) 3.3% on 38. Cases that the two ωB97M functionals were probably fitted to don't count for those.", "check_of_the_search": "Of 139 random reactions that were searched again, with 2.5 times the effort and other random starts, 0 of 263 species and 2 of 32 saddles came out over 4 kJ/mol lower. The largest fall in a barrier was 41 kJ/mol (13%). The reaction enthalpies moved by a mean of 0.1 kJ/mol (0.04%). That leaves out 1 whose repeat hadn't ended.", "products_less_reactants": {"enthalpy_at_298_K_kJ_per_mol": {"ωB97M-V": 248.1, "PBE0-D3(BJ)": 265.1, "r²SCAN-D4": 271.2, "ωB97M(2)": 251.4, "CCSD(T)": 240.0}, "agreement": "The 5 values agree on its sign. They span 31 kJ/mol, or 13% of ωB97M-V's.", "its_parts_kJ_per_mol": {"ωB97M-V electronic energy": 262.4, "spin–orbit shift": -14.2, "PBE0-D3(BJ) zero-point energy": -1.9, "heating to 298 K": 1.8}, "PBE0-D3(BJ)_entropy_at_298_K_J_per_mol_K": 90, "ωB97M-V_Gibbs_energy_at_1_bar_kJ_per_mol": {"298 K": 221, "500 K": 203, "700 K": 184}, "D3(BJ)_dispersion's_part_of_PBE0's_value_kJ_per_mol": 3.6}, "the_broken_bond_in_PBE0-D3(BJ)": {"ligand": "Br", "distances_Å": {"As–Br": 2.292}, "bond_order": 1.21, "relaxed_force_constant_N_per_m": 224, "ligand's_intrinsic_charge_e": -0.15, "ligand's_Bader_charge_e": -0.37, "electronic_energy_to_part_the_unrelaxed_fragments_kJ_per_mol": 279, "their_relaxation_afterwards_kJ_per_mol": {"the rest": 0, "the ligand": 0}}, "ceilings_on_the_rate": {"method": "A rough ceiling, as no path was searched: the equilibrium constant, times the rate at which the two products would rejoin if every collision of hard spheres 5 Å across did so, and at most kT/h. A barrier to rejoining, a change of spin or the need to line up makes the real rate lower, perhaps by powers of ten. It's the forward rate alone, in the high-pressure limit, so a small molecule at a reactor's pressure can be far slower, and a surface far faster. The rates aren't checked against measurements, and an error of 10 kJ/mol changes one 8-fold at 300 °C. The methods share their entropies, whose error can be tenfold too, and isn't in the spread.", "200 °C": {"log10_of_the_rate_per_s": {"ωB97M-V": -12.9, "PBE0-D3(BJ)": -14.8, "r²SCAN-D4": -15.4, "ωB97M(2)": -13.3, "CCSD(T)": -12.0}, "spread_across_methods_in_powers_of_ten": 3.4, "in_ωB97M-V": {"set_by": "the products' parting", "ΔH_kJ_per_mol": 249, "log10_of_the_prefactor_of_exp(−ΔH/RT)_per_s": 14.6}}, "300 °C": {"log10_of_the_rate_per_s": {"ωB97M-V": -8.1, "PBE0-D3(BJ)": -9.7, "r²SCAN-D4": -10.2, "ωB97M(2)": -8.4, "CCSD(T)": -7.4}, "spread_across_methods_in_powers_of_ten": 2.8, "in_ωB97M-V": {"set_by": "the products' parting", "ΔH_kJ_per_mol": 249, "log10_of_the_prefactor_of_exp(−ΔH/RT)_per_s": 14.6}}, "400 °C": {"log10_of_the_rate_per_s": {"ωB97M-V": -4.8, "PBE0-D3(BJ)": -6.1, "r²SCAN-D4": -6.6, "ωB97M(2)": -5.0, "CCSD(T)": -4.2}, "spread_across_methods_in_powers_of_ten": 2.4, "in_ωB97M-V": {"set_by": "the products' parting", "ΔH_kJ_per_mol": 250, "log10_of_the_prefactor_of_exp(−ΔH/RT)_per_s": 14.6}}}, "species": [{"species": "AsBr", "name": "arsenic monobromide", "formula": "AsBr", "spin": "triplet", "⟨S²⟩_in_ωB97M-V": 2.005, "spins_tried": ["singlet", "triplet"], "starts_relaxed": {"by the learned potential": 18, "by DFT, until clearly higher": 2}, "in_PBE0-D3(BJ)": {"bonds_to_the_centre": [{"ligand": "Br", "count": 1, "distances_Å": {"As–Br": 2.292}, "bond_order": 1.21, "relaxed_force_constant_N_per_m": 224, "ligand's_intrinsic_charge_e": -0.15}], "centre's_charge_e": {"intrinsic": 0.15, "Bader": 0.37}, "centre's_intrinsic_spin_population": 1.86, "dipole_moment_D": 1.04, "highest_filled_level_eV": -6.68, "orbital_gap_eV": 3.7, "zero_point_energy_kJ_per_mol": 1.9, "entropy_at_298_K_J_per_mol_K": 259, "strongest_harmonic_infrared_bands_[cm⁻¹,km/mol]": [[314, 24]], "atoms_Å": "As 0.000 0.000 0.000; Br 1.447 -0.526 -1.698"}}, {"species": "As", "name": "arsenic atom", "formula": "As", "spin": "quartet", "⟨S²⟩_in_ωB97M-V": 3.751, "spins_tried": ["doublet", "quartet"], "electronic_energies_of_other_low_spins_over_this_one_kJ_per_mol": {"broken-symmetry doublet (a mixture of spins, with ⟨S²⟩ = 1.76 in ωB97M-V)": {"ωB97M-V": 64.2, "PBE0-D3(BJ)": 66.3, "r²SCAN-D4": 58.6, "ωB97M(2)": 74.6}}, "in_PBE0-D3(BJ)": {"centre's_intrinsic_spin_population": 3.0, "dipole_moment_D": 0.0, "highest_filled_level_eV": -7.09, "orbital_gap_eV": 4.52, "zero_point_energy_kJ_per_mol": 0.0, "entropy_at_298_K_J_per_mol_K": 174, "atoms_Å": "As 0.000 0.000 0.000"}}, {"species": "Br", "name": "bromine atom", "formula": "Br", "smiles": "[Br]", "spin": "doublet", "⟨S²⟩_in_ωB97M-V": 0.752}], "run_times": ["search over shapes, conformers and spins, with the learned potential OrbMol-v2 (2 atoms): 12 s on 4 vCPUs (AMD EPYC).", "PBE0-D3(BJ) relaxations and vibrations, in the DFT code, 3 runs (1 to 2 atoms): 7 to 67 s each on 4 vCPUs (AMD EPYC, Intel Xeon).", "single points in four functionals, with PBE0's charges and bond orders, in the DFT code, 4 runs (1 to 2 atoms): 11 to 23 s each on 4 vCPUs (AMD EPYC, Intel Xeon).", "CCSD(T) in a triple-zeta basis, and MP2 in a quadruple-zeta one, in the DFT code, 3 runs (1 to 2 atoms): 4 to 8 s each on 4 vCPUs (AMD EPYC).", "PBE0-D3(BJ) single points of the two unrelaxed fragments, in the DFT code (1 atoms): 4 s on 4 vCPUs (AMD EPYC)."]}